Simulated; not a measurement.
{"formula": "MnSb2O6Te", "space_group": "C2/c", "property": "band gap", "method": {"name": "HSE06, without phonons or spin–orbit coupling, but for the values that name the coupling", "program": "dft", "known_error": "In our tests on eight chalcogenides of divalent manganese, HSE06 missed the measured gap by 0.3 eV on average, and was about 1 eV too narrow in the one oxide."}, "notes": ["Whether the gap is direct is judged in the zone of the magnetic cell, which is twice as large as the crystal's primitive cell and folds its bands.", "Excitations within a partly filled d shell can absorb light far below this gap.", "That is with the moments along c, and is only an estimate, since a magnet's band edges may be other states in the two methods.", "The remaining notes are on the crystal's structure and ground state.", "r²SCAN+U can choose the wrong magnetic order, or give one to a crystal that really has none."], "caution": "The crystal's structure or ground state is in some doubt; see the notes after the results.", "structure": {"cell": {"a": 9.243, "b": 5.922, "c": 11.147, "beta": 101.34}, "sites": [["Mn", "4c", 0.25, 0.25, 0], ["Sb", "8f", 0.12, 0.2226, 0.5814], ["O", "8f", 0.0576, 0.1506, 0.0741], ["O", "8f", 0.1555, 0.0098, 0.8052], ["O", "8f", 0.1937, 0.4263, 0.4448], ["Te", "4e", 0, 0.1949, 0.25]], "relaxed_in": "r²SCAN+U (U = 1.7 eV on Mn)", "starting_structure": "a calculated one from the Open Quantum Materials Database"}, "values": {"band_gap_eV": 3.22, "gap_type": "indirect", "least_direct_gap_eV": 3.25, "band_gap_with_spin_orbit_eV": 3.2, "sizes_of_the_largest_moments_within_atomic_spheres_μB": {"Mn": 4.13}}, "ground_state": {"method": "r²SCAN+U", "program": "dft", "energy_above_hull_meV_per_atom": 194, "band_gap_eV": 2.39, "band_gap_with_spin_orbit_eV": 2.37, "magnetic_order": "antiferromagnetic"}, "notes_on_the_results": {"notes": ["The gap with spin–orbit coupling is HSE06's, less the 0.02 eV that the coupling takes from the gap in r²SCAN+U on this structure.", "The remaining notes are on the crystal's structure and ground state.", "The crystal's relaxation moved far from the starting structure."]}, "run_times": {"this_property": ["HSE06 single point with band energies (40 atoms, 18 k-points, bands at 7 k-points, spin-polarised): 1.7 min on 32 vCPUs (AMD EPYC)."]}}